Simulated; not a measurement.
{"formula": "CaAl2", "space_group": "Fd-3m", "property": "the bulk modulus, at the volume where the RPA's energy is least", "method": {"name": "the RPA on the bulk modulus, starting from the crystal as relaxed in r²SCAN", "program": "our DFT code", "by_quantity": ["bulk modulus: RPA"], "in_general": "Exact exchange plus correlation in the random-phase approximation (RPA), on r²SCAN's orbitals, at five volumes, without vibrations. The ground state's own method gives the curve's shape. Against measurements listed by Goldzak et al. (2022) and Levämäki et al. (2014), it missed on average by 2% for seven simple insulators, 4% for ten nonmagnetic transition metals and 7% for five soft metals. r²SCAN missed by 3, 8 and 6%. VASP gives the exchange and correlation energies, or our DFT code for a soft metal, and in a check the other repeats them. Our own scripts choose the cells, combine and extrapolate the runs, and fit the curve.", "caveats": ["The error is judged from the energies' scatter and their changes with the settings, and from the error of the volume, on which a modulus depends steeply. It leaves out the RPA's own error."]}, "notes": ["Our DFT code calculated the energy by the RPA, with exact exchange, on r²SCAN's orbitals, at 17.35, 19.18, 21.19, 23.42 and 25.89 Å³ per atom.", "The error is judged from the energies' scatter and their changes with the settings, and from the error of the volume, on which a modulus depends steeply. It leaves out the RPA's own error. The calculations went as far as 64 k-points."], "structure": {"origin_choice": 2, "cell": {"a": 7.983}, "sites": [["Ca", "8a", 0.125, 0.125, 0.125], ["Al", "16d", 0.5, 0.5, 0.5]], "relaxed_in": "r²SCAN", "starting_structure": "a measured one from the Crystallography Open Database"}, "values": {"bulk_modulus_by_the_RPA_in_GPa": 60}, "notes_on_the_results": {"notes": ["Bulk modulus by the RPA: 60 ± 3 GPa, at zero pressure and without vibrations. That is at 21.21 Å³ per atom, where its energy is least.", "From the same cells r²SCAN gives 61 GPa, at its own 21.19 Å³ per atom. The two methods' own moduli differ by no more than the error, so this doesn't settle which is the larger.", "At those volumes the RPA's energy lies 183, 43, 0, 36 and 135 meV per atom above the lowest of them, and r²SCAN's figures are 182, 42, 0, 39 and 142.", "r²SCAN's curve is scaled and tilted to fit the RPA's energies, which scatter about it by 0.5 meV per atom. The symmetry is kept, so nothing here tests whether the crystal is stable."], "on_the_method": {"uncertainty_of_the_calculation": {"bulk modulus": "2.6 GPa"}}}, "run_times": {"this_calculation": ["Our DFT code, r²SCAN relaxation in a fixed cell, 5 runs (6 atoms, 9×9×9 k-mesh, 1 step): 4 to 6 s each on 4 vCPUs (Intel Xeon), summing to 27 s.", "Our DFT code, RPA@r²SCAN total energy at reduced cutoffs with its ground state, 10 runs (6 atoms, 200 eV response cutoff): from 57 s (3×3×3 k-mesh, 261 empty bands) to 24 min (4×4×4 k-mesh, 319 empty bands) on 16 vCPUs, summing to 56 min.", "Our DFT code, r²SCAN single point, 5 runs (6 atoms, 800 eV cutoff): from 10 s (11×11×11 k-mesh) to 22 s (13×13×13 k-mesh) on 4 vCPUs (Intel Xeon), summing to 80 s.", "Our DFT code, RPA@r²SCAN total energy with its ground state, 4 runs (6 atoms, 3×3×3 k-mesh, 400 eV response cutoff): from 2.4 min (669 empty bands) to 6.4 min (903 empty bands) on 16 vCPUs, summing to 19 min.", "Our DFT code, RPA@r²SCAN total energy with its ground state (6 atoms, 3×3×3 k-mesh, 998 empty bands, 400 eV response cutoff): 4.3 min on 32 vCPUs (AMD EPYC).", "Together these used 22 vCPU-hours."]}}